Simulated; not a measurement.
{"formula": "Sr6GaN5", "space_group": "P6_3/mcm", "property": "thermal expansion", "method": {"name": "the quasi-harmonic approximation to first order (Grüneisen's relation), by finite displacements in r²SCAN", "program": "The DFT code for the forces and stresses, with our own scripts for the phonons and their sums", "known_error": "In our test of r²SCAN on 31 insulators without moments, mostly simple and all bonded in three dimensions, the mean coefficient near 300 K was typically 9% from the measured one, and nine in ten were within 20%, while the seven whose axes were compared, all uniaxial, were typically 1 × 10⁻⁶/K off along an axis and 4 at worst, which a crystal that expands more may exceed."}, "notes": ["The phonons are frozen waves at 2 special wavevectors, in supercells of up to 48 atoms, with the crystal pulled and pushed by up to 0.8%.", "The modes and the stiffness are kept as at 0 K, so above 300 K a real crystal's coefficient usually rises further than these do.", "The full quasi-harmonic approximation, which lets the crystal soften as it swells, tends to overshoot in insulators. Here the full approximation takes each frequency as a straight line in the strain. In our test on seven cubic crystals, a fifth to a third of its rise over the first-order value came from that simplification.", "The middle third of the modes may mix unlike ones, so its mean frequency may be that of none of them.", "The listed modes are at the volume of 0 K, and their Grüneisen parameters are for pressure from all sides. A single mode's is less sure than a group's, above all at a low frequency.", "Left out are defects, melting and other changes of phase, and any anharmonicity beyond the modes' shift with strain.", "A mean coefficient is over the directions, and at one temperature unless a range is named. The bulk moduli are Reuss's bound. Those at 0 and 300 K are the static lattice's at those temperatures' volumes, so they have only the softening that comes from swelling. The modes are grouped by frequency, and their Grüneisen parameters are weighted by heat capacity. Those, the thermal pressures and any compliances are at the volume of 0 K with zero-point motion, and the mean coefficient is the thermal pressure over three times the modulus there."], "caution": "Some of these results are doubtful; see the notes after them.", "structure": {"cell": {"a": 6.671, "c": 12.989}, "sites": [["Sr", "12k", 0.4077, 0, 0.1241], ["Ga", "2a", 0, 0, 0.25], ["N", "4d", "1/3", "2/3", 0], ["N", "6g", 0.7161, 0, 0.25]], "relaxed_in": "r²SCAN", "starting_structure": "a measured one from the Crystallography Open Database"}, "values": {"mean_linear_expansion_at_300_K_1e-6_per_K": 12.1, "expansion_by_axis_at_300_K_1e-6_per_K": {"a": 11.4, "b": 11.4, "c": 13.6}, "thermal_pressure_by_axis_at_300_K_MPa_per_K": {"a": 2.3, "b": 2.3, "c": 2.4}, "compliances_at_0_K_per_TPa": {"S11 + S12": 6.31, "S13": -1.34, "S33": 8.12}, "mean_linear_expansion_by_temperature_1e-6_per_K": {"100 K": 7.5, "200 K": 10.9, "300 K": 12.1, "400 K": 12.7, "500 K": 13.0, "700 K": 13.2, "1000 K": 13.4, "1300 K": null}, "mean_linear_expansion_from_300_to_1000_K_1e-6_per_K": 13.1, "fully_quasi_harmonic_expansion_at_300_K_1e-6_per_K": 12.8, "mean_gruneisen_parameter_at_300_K": 1.36, "mean_frequency_by_third_of_the_modes_cm-1": {"lowest": 97, "middle": 181, "highest": 410}, "gruneisen_parameter_by_third_of_the_modes": {"lowest": 1.4, "middle": 1.6, "highest": 1.1}, "part_of_mean_expansion_by_third_of_the_modes_1e-6_per_K": {"lowest": 4.5, "middle": 4.9, "highest": 2.7}, "thermal_pressure_at_300_K_MPa_per_K": 2.4, "zero_point_swelling_percent_of_volume": 0.62, "volume_at_300_K_Å3_per_atom": 21.14, "density_at_300_K_g_per_cm3": 4.36, "static_bulk_modulus_GPa": 66, "bulk_modulus_at_0_K_GPa": 65, "bulk_modulus_at_300_K_GPa": 63, "heat_capacity_at_constant_pressure_at_300_K_J_per_K_mol_atoms": 22.3, "specific_heat_at_300_K_J_per_g_K": 0.403, "calculated_wavevectors": [{"at": "A", "percent_of_zone": 25.0, "modes_as_cm-1_and_gruneisen_parameter": [[26, 2.2], [26, 2.2], [26, 2.2], [26, 2.2], [67, 1.6], [67, 1.6], [67, 1.6], [67, 1.6], [69, 0.9], [69, 0.9], [89, 1.4], [89, 1.4], [96, 2.1], [96, 2.1], [96, 2.1], [96, 2.1], [113, 1.8], [113, 1.8], [127, 1.2], [127, 1.2], [127, 1.2], [127, 1.2], [142, 1.4], [142, 1.4], [142, 1.4], [142, 1.4], [158, 1.6], [158, 1.6], [158, 1.6], [158, 1.6], [161, 1.7], [161, 1.7], [168, 0.8], [168, 0.8], [181, 1.15], [181, 1.15], [189, 2.27], [189, 2.27], [189, 2.27], [189, 2.27], [201, 0.84], [201, 0.84], [217, 1.4], [217, 1.4], [217, 1.4], [217, 1.4], [236, 1.03], [236, 1.03], [288, 1.15], [288, 1.15], [288, 1.15], [288, 1.15], [297, 1.71], [297, 1.71], [317, 1.04], [317, 1.04], [317, 1.04], [317, 1.04], [373, 1.01], [373, 1.01], [380, 1.1], [380, 1.1], [380, 1.1], [380, 1.1], [477, 1.12], [477, 1.12], [589, 1.09], [589, 1.09], [589, 1.09], [589, 1.09], [641, 0.93], [641, 0.93]]}, {"at": "L", "percent_of_zone": 75.0, "modes_as_cm-1_and_gruneisen_parameter": [[49, 2.3], [49, 2.3], [77, 1.2], [77, 1.2], [77, 0.8], [77, 0.8], [85, 0.5], [85, 0.5], [93, 1.7], [93, 1.7], [97, 1.8], [97, 1.8], [99, 0.2], [99, 0.2], [111, 1.2], [111, 1.2], [120, 1.6], [120, 1.6], [120, 1.8], [120, 1.8], [135, 1.1], [135, 1.1], [136, 0.8], [136, 0.8], [147, 1.9], [147, 1.9], [147, 1.4], [147, 1.4], [150, 1.1], [150, 1.1], [162, 1.0], [162, 1.0], [165, 1.4], [165, 1.4], [170, 1.87], [170, 1.87], [175, 1.71], [175, 1.71], [183, 2.32], [183, 2.32], [194, 1.93], [194, 1.93], [201, 1.29], [201, 1.29], [224, 1.38], [224, 1.38], [231, 1.84], [231, 1.84], [273, 0.87], [273, 0.87], [286, 1.51], [286, 1.51], [292, 1.04], [292, 1.04], [303, 0.99], [303, 0.99], [347, 1.21], [347, 1.21], [369, 1.15], [369, 1.15], [391, 1.03], [391, 1.03], [396, 1.2], [396, 1.2], [403, 1.04], [403, 1.04], [597, 1.06], [597, 1.06], [613, 1.01], [613, 1.01], [649, 0.93], [649, 0.93]]}]}, "measured": ["Measured: volume 20.85 Å³/atom (173 K, diffraction)."], "ground_state": {"method": "r²SCAN", "program": "dft", "energy_above_hull_meV_per_atom": 0, "magnetic_order": "none"}, "notes_on_the_results": {"notes": ["As a check, a set that samples the zone more coarsely (one special wavevector, in a supercell of 48 atoms) gives a mean coefficient of 11.9 × 10⁻⁶/K and a mean Grüneisen parameter of 1.33, both at 300 K. Along an axis the two sets' coefficients differ by up to 0.3 × 10⁻⁶/K. Both sets were chosen by the learned potentials PET-OMAD and PET-MAD, which give 12.7 and 11.3 × 10⁻⁶/K for the mean coefficient at 300 K, on structures that the potentials relaxed and DFT didn't.", "By 1300 K its length along an axis has changed by over 1.7%, beyond which this first-order theory isn't trusted. At face value, and if the crystal stays solid, its mean coefficient is 13.4 × 10⁻⁶/K at 1300 K, which isn't counted as a result.", "In the coarser set of wavevectors, the Grüneisen parameters of the groups of modes differ by up to 0.10, and their mean frequencies by up to 3%.", "No mode at these wavevectors has a negative Grüneisen parameter.", "In DFT the crystal has no imaginary mode at the wavevectors that were calculated for these numbers, near the volume that zero-point motion gives it. It is stable throughout the zone in the learned potentials PET-OMAD, PET-MAD and PET-OMat, on structures that the potentials relaxed and DFT didn't.", "A separate calculation of its harmonic spectrum, by frozen waves, found no imaginary mode at its own wavevectors.", "The remaining notes are on the crystal's structure and ground state.", "At its size, the gap in r²SCAN is typically 20 to 40% too narrow, by our tests, and can be under half the real one."]}, "run_times": {"this_property": ["The learned potential PET-OMAD, relaxation, and quasi-harmonic phonons in supercells (24-atom unit cell): 2.4 min on 4 vCPUs (Intel Xeon).", "The learned potential PET-MAD, relaxation, and quasi-harmonic phonons in supercells (24-atom unit cell): 3.7 min on 4 vCPUs (Intel Xeon).", "The learned potential PET-OMat, relaxation, and quasi-harmonic phonons in supercells (24-atom unit cell): 3.8 min on 4 vCPUs (AMD EPYC).", "r²SCAN single point (24 atoms, 144 k-points): 42 s on 4 vCPUs (AMD EPYC).", "r²SCAN single point, 15 runs (24 atoms, 144 k-points): 25 to 33 s each on 4 vCPUs (AMD EPYC), summing to 7.5 min.", "r²SCAN single point, 56 runs (48 atoms): from 55 s to 92 s (both of those: 54 k-points) on 16 vCPUs (AMD EPYC), summing to 65 min.", "Together these used 18 vCPU-hours."]}}